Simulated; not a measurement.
{"formula": "NiPSe3", "space_group": "C2/m", "property": "one free layer's structure and bands, and the energy to peel it off the crystal", "method": {"name": "r²SCAN+rVV10, with HSE06 for the gap that is marked so", "program": "dft", "known_error": "Layers with moments or a Hubbard U are all but untested against measurement, and in our tests of r²SCAN+rVV10 on others its exfoliation energies lay within the wide scatter of measurements for three crystals and 35% under the one measurement for a fourth, the gaps of 11 monolayers were on average a fifth narrower than tunnelling spectra give on a substrate (which itself narrows them), and the ionisation energies of three dichalcogenides were within 0.15 eV of the usual values on a substrate, so that with the narrow gaps their affinities came out 0.4 to 0.6 eV too large, while wide-gap BN's ionisation energy was 1.5 eV too small. Those tests were all without HSE06."}, "notes": ["The gap is called direct or indirect in the zone of the layer's magnetic cell.", "X lies along the layer's a, and Y along its b.", "Here k is in the reciprocal vectors of the layer's cell.", "The layer's values leave out spin–orbit coupling.", "The free layer keeps the order of spins that it has within the crystal, and no other was tried.", "The layer was relaxed with about 14 Å of vacuum between its images, keeping its symmetry, and wasn't tested for distortions or unstable vibrations. Its cell is converged to about 0.3% by its stress, with any steps made between relaxations in fixed cells.", "The space group and the ground state are the bulk crystal's, as are the sizes of the errors in the later notes, though their warnings about the method hold for the layer too.", "The remaining notes are on the crystal's structure and ground state.", "Without a U, the gap in r²SCAN+rVV10 of a compound with moments on an open d shell can be several times too narrow.", "r²SCAN+rVV10 can choose the wrong magnetic order, or give one to a crystal that really has none."], "caution": "Some of these results are doubtful; see the notes after them.", "structure": {"free_layer": {"layer_group_in_its_standard_setting": "p-31m", "cell": {"a": 6.132, "b": 10.626, "gamma": 90.0}, "columns": ["element", "x", "y", "height_Å", "moment_within_its_sphere_μB"], "atoms": [["Ni", 0.4997, 0.1668, 0.0, 1.32], ["Ni", 0.4997, 0.8332, 0.0, -1.32], ["Ni", 0.9997, 0.3332, 0.0, 1.32], ["Ni", 0.9997, 0.6668, 0.0, -1.32], ["P", 0.4996, 0.5, -1.094, 0.0], ["P", 0.9996, 0.0, -1.094, 0.0], ["P", 0.4997, 0.5, 1.094, 0.0], ["P", 0.9997, 0.0, 1.094, 0.0], ["Se", 0.15, 0.5, -1.591, 0.0], ["Se", 0.65, 0.0, -1.591, 0.0], ["Se", 0.1747, 0.1748, -1.59, 0.07], ["Se", 0.1747, 0.8252, -1.59, -0.07], ["Se", 0.6747, 0.3252, -1.59, 0.07], ["Se", 0.6747, 0.6748, -1.59, -0.07], ["Se", 0.3247, 0.3252, 1.59, 0.07], ["Se", 0.3247, 0.6748, 1.59, -0.07], ["Se", 0.8247, 0.1748, 1.59, 0.07], ["Se", 0.8247, 0.8252, 1.59, -0.07], ["Se", 0.3493, 0.0, 1.591, 0.0], ["Se", 0.8493, 0.5, 1.591, 0.0]], "relaxed_in": "r²SCAN+rVV10"}, "bulk_crystal": {"cell": {"a": 6.132, "b": 10.626, "c": 6.886, "beta": 106.75}, "sites": [["Ni", "4g", 0, 0.167, 0], ["P", "4i", 0.4456, 0, 0.8339], ["Se", "4i", 0.2284, 0, 0.2413], ["Se", "8j", 0.2465, 0.175, 0.7594]], "relaxed_in": "r²SCAN+rVV10", "starting_structure": "a calculated one from the Materials Project"}}, "values": {"exfoliation_energy_meV_per_Å2": 17.8, "exfoliation_energy_meV_per_atom": 58, "layer_band_gap_eV": 1.42, "layer_gap_is_direct": null, "layer_least_direct_gap_eV": 1.49, "layer_least_direct_gap_at": "a point near k = (0.13, 0.47)", "layer_band_gap_hse06_eV": 2.59, "layer_ionisation_energy_eV": 5.78, "layer_electron_affinity_eV": 4.36, "layer_magnetic_order": "antiferromagnetic", "layer_thickness_between_outermost_nuclei_Å": 3.18, "layer_strain_when_freed_percent": 0.0, "layer_spacing_in_the_crystal_Å": 6.59, "shortest_contact_between_layers_Å": 3.91}, "ground_state": {"method": "r²SCAN+rVV10", "program": "dft", "energy_above_hull_meV_per_atom": 0, "magnetic_order": "antiferromagnetic"}, "notes_on_the_results": {"notes": ["The layer's gap comes out indirect, with its valence top at a point near k = (0.22, 0.47) and its conduction bottom at Y, but by under 0.1 eV, too little for the method to settle.", "In HSE06, by the DFT code, at the same positions and without spin–orbit coupling, the layer's gap is 2.59 eV. The crystal's gap in HSE06 is 2.42 eV.", "The cell given is the layer's magnetic one, with 2 times the area of its chemical cell.", "The shortest contact between the crystal's layers is P–Se, which may be partly a chemical bond, unlike those in the van der Waals crystals of our tests."]}, "run_times": {"this_property": ["r²SCAN+rVV10 single point, 9 runs (20 atoms, spin-polarised): from 21 s to 75 s (both of those: 60 k-points) on 16 vCPUs (AMD EPYC), summing to 7.7 min.", "r²SCAN+rVV10 relaxation in a fixed cell, 3 runs (20 atoms, 12 k-points, spin-polarised, cell with vacuum, 4 steps): 2.3 to 2.8 min each on 16 vCPUs (AMD EPYC), summing to 7.5 min.", "r²SCAN+rVV10 single point with band energies, 3 runs (20 atoms, 12 k-points, spin-polarised, cell with vacuum): from 96 s (bands at 36 k-points) to 2.9 min (bands at 84 k-points) on 16 vCPUs (AMD EPYC), summing to 6.6 min.", "HSE06 single point with band energies (20 atoms, 4 k-points, bands at 6 k-points, spin-polarised, cell with vacuum): 12 min on 32 vCPUs (AMD EPYC).", "HSE06 single point with band energies (20 atoms, 18 k-points, bands at 6 k-points, spin-polarised): 7.1 min on 16 vCPUs (AMD EPYC).", "Together these used 14 vCPU-hours."]}}